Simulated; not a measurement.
{"formula": "MgFeZn", "space_group": "Imma", "property": "Bader charges", "method": {"name": "r²SCAN, with Bader's analysis of the density", "program": "our DFT code", "known_error": "In our tests on over 100 crystals, our DFT code's and VASP's mean charges of an element differed by 0.01 e in the median, and by about 0.3 e at most, in perchlorates, where our DFT code's match a calculation with all the electrons."}, "notes": ["A Bader charge is not an oxidation state: in a salt it's usually smaller, and in an alloy it also counts how the atoms share the space.", "Our own script averages the atoms' charges, and gives any maximum of the density on a bond between two like atoms of a non-metal or metalloid to those atoms.", "Electrons between the atoms, as in an electride, count as an atom's unless the density has a maximum there.", "The remaining notes are on the crystal's structure and ground state.", "r²SCAN puts the magnetic metals Cr, Fe and Co too low in energy beside many of their compounds, so one that has been made can seem unstable, most of all where that element is among its competing phases.", "r²SCAN can give a metal moments that are too large, or that the real one lacks, and can choose the wrong order."], "values": {"mean_charges_e": {"Mg": 1.54, "Fe": -0.7, "Zn": -0.83}, "mean_basin_volumes_Å3": {"Mg": 6.4, "Fe": 19.8, "Zn": 19.9}}, "structure": {"cell": {"a": 5.079, "b": 5.121, "c": 7.087}, "sites": [["Mg", "4e", 0, 0.25, 0.6208], ["Fe", "4c", 0.25, 0.25, 0.25], ["Zn", "4a", 0, 0, 0]], "relaxed_in": "r²SCAN", "starting_structure": "a guess, made by putting other elements into another crystal's structure, and relaxing or resizing it with learned potentials"}, "ground_state": {"method": "r²SCAN", "program": "our DFT code", "energy_above_hull_meV_per_atom": 94, "magnetic_order": "antiferromagnetic"}, "run_times": {"this_property": ["Our DFT code, r²SCAN single point with Bader charges (12 atoms, 480 k-points, spin-polarised): 25 s on 16 vCPUs (AMD EPYC)."]}}